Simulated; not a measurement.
{"formula": "Cu2HgSnSe3S", "space_group": "Cm", "property": "Mössbauer parameters", "of": {"nucleus": "119Sn"}, "method": {"name": "r²SCAN", "program": "dft", "known_error": "In our tests its isomer shifts missed 27 measured ones by 0.12 mm/s on average, and its splittings were typically a quarter off, and too large for tin(II)."}, "notes": ["The parameters are for atoms at rest. The splitting has the sign of eQVzz, for the excited nucleus's tabulated quadrupole moment Q of −132 mb (Stone, IAEA, INDC(NDS)-0833, 2021).", "The isomer shift is against CaSnO₃ or SnO₂, from the density at the nucleus by a straight line that is fitted to measured shifts. How well it ranks similar crystals hasn't been tested.", "Spin–orbit coupling is left out, which can move the gradients at and beside Hg and Sn. In our tests it moved some heavy elements' by next to nothing, and Bi's in Bi₂Se₃ by over half.", "The remaining notes are on the crystal's structure and ground state.", "r²SCAN puts Cu's and Ag's filled d levels too high, so such a compound's gap is typically 0.6 to 1.1 eV too narrow, and can close."], "values": {"sites": {"Sn": {"isomer_shift_mm_per_s": 1.87, "quadrupole_splitting_mm_per_s": 0.19, "Vzz_1e21_V_per_m2": -2.17, "asymmetry": 0.47, "Vzz_axis": "at 60° to its shortest bond (to S)"}}}, "structure": {"cell": {"a": 8.184, "b": 8.199, "c": 6.979, "beta": 125.59}, "sites": [["Cu", "4b", 0, 0.2355, 0], ["Hg", "2a", 0.4896, 0, 0.4817], ["Sn", "2a", 0.9986, 0, 0.4839], ["Se", "2a", 0.611, 0, 0.1989], ["Se", "4b", 0.1371, 0.243, 0.7716], ["S", "2a", 0.098, 0, 0.2106]], "relaxed_in": "r²SCAN", "starting_structure": "a calculated one from the Open Quantum Materials Database"}, "ground_state": {"method": "r²SCAN", "program": "dft", "energy_above_hull_meV_per_atom": 11, "magnetic_order": "none"}, "notes_on_the_results": {"notes": ["By Löwdin's projections, Sn's valence shell holds 1.33 s and 2.00 p electrons, of which the p orbital along the axis of Vzz holds 0.67 electrons, and the two across it 0.67 each on average. These counts move charge from anions to cations, so they compare only between sites with like neighbours, and to about 0.03 electron. So small an imbalance says little about the gradient. In a few test crystals an s electron was worth about +3.6 mm/s of shift, and a p electron −0.4."]}, "run_times": {"this_property": ["r²SCAN single point with electric field gradients, 2 runs (8 atoms): 22 s (972 k-points) and 35 s (2,000 k-points) on 16 vCPUs (AMD EPYC).", "r²SCAN single point (8 atoms, 432 k-points): 21 s on 16 vCPUs (AMD EPYC).", "Together these used 21 vCPU-minutes."]}}